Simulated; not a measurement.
{"formula": "Y2W3O12", "space_group": "Pbcn", "property": "point defect", "of": {"defect": "interstitial Y"}, "method": {"name": "r²SCAN supercell at one k-point, searched from several starting structures in PBEsol, corrected for its size, and set against HSE06's band edges", "program": "VASP 6.6.1, with our DFT code for the band edges and the permittivity, our DFT code for the search for higher spins, and pydefect 0.10.1 for the correction", "known_error": "This sort of defect wasn't checked systematically, but donors' levels deeper than 0.1 eV were 0.4 eV from measured ones on average, and anion vacancies' 0.6 eV; formation energies were 0.5 eV off for Schottky and Frenkel pairs, nearly all in halides, and a like calculation of neutral oxygen vacancies was 0.8 eV off."}, "notes": ["Charges from +3 to −3 were calculated, in a supercell of 68 atoms whose images lie 10.1 Å apart. There, at one mean-value k-point, away from Γ, VASP relaxed 17 defect structures with PBEsol, and then, with r²SCAN, the best at each charge that the defect held. A relaxation stops, often at its first step in the second functional, once it is predicted to gain under 4 meV more in the first or 8 meV in the second, and that gain is counted. One that runs out of steps may have up to 50 meV left. The size correction (after Kumagai and Oba) uses a static permittivity of 5.9 to 6.3 by axis.", "The remaining notes are on the crystal's structure and ground state.", "A real form can lie above another if it is made at high pressure or temperature. DFT can also misrank two forms, as r²SCAN puts rutile above anatase, and hcp Co above bcc.", "In a wide-gap oxide of Ti, V, Nb, Ta, Mo or W, the gap in r²SCAN is typically 0 to 15% below the measured edge of absorption, by our tests."], "caution": "Some of these results are doubtful; see the notes after them.", "values": {"host_band_gap_eV": 6.16, "stable_charges": [3, 2, 0], "further_charges_may_be_stable": true, "transition_levels": [{"charges": "+3/+2", "above_valence_band_eV": 3.47, "below_conduction_band_eV": 2.69}, {"charges": "+2/0", "above_valence_band_eV": 4.83, "below_conduction_band_eV": 1.33}], "formation_energy_with_fermi_level_at_valence_band_top_eV": {"+3": -6.85, "+2": -3.38, "+1": 1.45, "0": 6.28}, "formation_energy_with_fermi_level_in_mid_gap_eV": 2.39, "growth_for_these_energies": {"favours_the_defect": "most", "chemical_potentials_from_elements_at_0_K_eV": {"Y": -6.63}, "in_equilibrium_with": ["solid Y₂WO₆ from the Materials Project", "solid W₉O₂₆ (structure by analogy)"]}, "opposite_growth": {"chemical_potentials_from_elements_at_0_K_eV": {"Y": -8.69}, "in_equilibrium_with": ["O₂ gas at 1000 K and 1 bar", "solid WO₃ from the Materials Project"], "adds_to_formation_energy_eV": 2.05}, "unpaired_electrons": {"+3": 0, "+2": 1, "0": 1}, "capture_of_a_carrier": {"charge_before": 2, "captures": "hole", "zero_phonon_line_eV": 3.47, "relaxation_energy_eV": 1.4, "mean_phonon_energy_meV": 75, "huang_rhys_factor": 18.6, "classical_barrier_to_nonradiative_capture_eV": 0.76, "emission_peak_if_radiative_eV": 2.07, "emission_width_at_300_K_eV": 0.81}}, "structure": {"cell": {"a": 14.05, "b": 10.05, "c": 10.158}, "sites": [["Y", "8d", 0.1179, 0.2508, 0.032], ["W", "4c", 0, 0.5256, 0.25], ["W", "8d", 0.143, 0.1085, 0.3844], ["O", "8d", 0.0329, 0.1802, 0.431], ["O", "8d", 0.0616, 0.3727, 0.8646], ["O", "8d", 0.0831, 0.4232, 0.1662], ["O", "8d", 0.139, 0.0658, 0.9121], ["O", "8d", 0.1627, 0.1394, 0.2145], ["O", "8d", 0.236, 0.18, 0.4794]], "relaxed_in": "r²SCAN", "starting_structure": "a calculated one from the Materials Project"}, "ground_state": {"method": "r²SCAN", "program": "our DFT code", "energy_above_hull_meV_per_atom": 17, "magnetic_order": "none"}, "notes_on_the_results": {"notes": ["Aligned by the mean electrostatic potential, HSE06's valence-band top lies 0.71 eV below r²SCAN's, and its conduction-band bottom 0.42 eV above r²SCAN's, whose gap is 5.02 eV with the supercell's settings. These values leave out spin–orbit coupling, which narrows the ground state's gap by 0.02 eV. Unless it is said below, a deep level stays put while those edges move, so its depth changes by that edge's shift.", "The level (+2/0) takes more than one electron at once, but there the charge +1 lies 0.00 eV higher, so near that a negative U isn't shown.", "At a charge of +3, it has 6 O at 2.22 to 2.45 Å, and 2 O atoms have moved 0.6 to 0.7 Å towards it. At a charge of +2, with one unpaired electron and 79% of the atoms' spin on one W, it has 6 O at 2.18 to 2.52 Å. At a charge of 0, with one unpaired electron and 73% of the atoms' spin on one W and one Y, it has 6 O at 2.15 to 2.57 Å, and one O atom has moved 1.6 Å towards it. At a charge of −1, with two unpaired electrons and 67% of the atoms' spin on two W, it has 6 O at 2.23 to 2.48 Å, and one O atom has moved 1.6 Å off its site. At a charge of −2, with one unpaired electron and 78% of the atoms' spin on one W, it has 6 O at 2.24 to 2.59 Å, and one O atom has moved 1.7 Å off its site.", "From its element at 0 K, whatever else that would form, it costs 6.63 eV less.", "Where a closed shell's last filled and first empty orbitals lay close in energy and were at least partly localised, our DFT code relaxed it in r²SCAN both without spin and as a triplet. For the charge of +1, where they lay 0.68 eV apart, the triplet was then relaxed in VASP too, and there it lies 0.13 eV lower than the closed shell, and so takes its place. So the spin at +1 is unsure in r²SCAN. For the charge of −1, where they lay 0.89 eV apart, the triplet was then relaxed in VASP too, and there it lies 0.18 eV lower than the closed shell, and so takes its place. For the charge of −3, where they lay 0.40 eV apart, the triplet puts an electron into the conduction band, and so isn't counted as a state of the defect; its total energy is 0.20 eV higher than the closed shell's. No state with opposed spins and no net moment was sought.", "At a charge of +2 the defect can capture a hole from the valence-band top, which frees 3.47 eV. The atoms then move, by 3.2 amu^½ Å in mass-weighted distance, and give 1.40 eV to phonons, so the emission peaks at 2.07 eV. Of that relaxation, 0.32 eV is the correction for the cell's size, mostly for the ions' polarisation beyond it. The motion and its forces are only those within the cell. By the forces that set off that motion, the phonons' mean energy is 75 meV, and so the Huang–Rhys factor is 19. That makes the band 0.76 eV wide at half its height in the cold, and 0.81 eV at 300 K. The two states' parabolas cross 0.76 eV up, which is the classical barrier to capture without light. Any error in HSE06's gap passes into these energies. Stiff modes rule the phonons' mean energy, so the Huang–Rhys factor is a lower bound. The hole is taken from its band's edge, though by this method it first traps itself in this crystal, by 0.67 eV, which would lower the zero-phonon line by as much. In our tests in GaN, this method's emission peaks were 0.15 to 0.9 eV too low.", "At a charge of −1, but for the move of the conduction-band bottom to HSE06's, electrons are bound hardly more deeply than in the perfect crystal, if at all, and may lie on the host. So that charge isn't counted. Whether a charge more negative than 0 is stable isn't known, since that turns on an energy that this method can't give.", "These numbers aren't settled, and are only for information. With the Fermi level at the valence-band top, the formation energy came out at 11.54 eV at a charge of −1, 17.57 eV at −2 and 24.72 eV at −3. Counted from the valence-band top, the runs put the level (0/−1) at 5.27 eV and the level (−1/−2) at 6.03 eV.", "O₂ is taken as no richer than at 1000 K and 1 bar, and all else is at 0 K. With the Fermi level less than 2.28 eV above the valence-band top its energy is below zero, so it would form until it had pushed the Fermi level back.", "The size correction reaches 2.4 eV, so the energy at a charge of +3 is less sure. Each charge's spin was chosen in PBEsol, unless a triplet was run as above, and at a k-point that splits degenerate levels, so a higher one may be the true one. Only its likeliest places were calculated, so a lower one may have been missed. Only the nearest neighbours are listed, so longer bonds may be left out. Where Y has a partly filled d shell, its levels are less sure, since r²SCAN misplaces such a shell. In such a compound of W, HSE06's gap may be too wide as well as too narrow, and the levels' depths err with it. The edges' error also passes into the formation energies of charged states, and of those with a shallow or localised carrier.", "The remaining notes are on the crystal's structure and ground state.", "The crystal lies 17 meV per atom above another structure of this formula, one built by analogy in space group C2/c."]}, "run_times": {"this_property": ["Our DFT code, r²SCAN single point (68 atoms, 8 k-points): 15 s on 16 vCPUs (AMD EPYC).", "Our DFT code, HSE06 single point with band energies (68 atoms, 4 k-points, bands at 3 k-points): 12 min on 32 vCPUs (AMD EPYC).", "Our DFT code, r²SCAN single point with band energies (68 atoms, 18 k-points, bands at 4 k-points): 21 s on 16 vCPUs (AMD EPYC).", "Our DFT code, r²SCAN DFPT Γ-point phonons, permittivity and Born charges with their ground state (68 atoms, 8 k-points, further k-points of its own for the field's response): 7.8 min on 16 vCPUs (AMD EPYC).", "pydefect, finite-size charge corrections, 28 runs: 2 to 4 s each on 4 vCPUs, summing to 88 s.", "Our DFT code, r²SCAN relaxation of a supercell's atoms, to compare its spins, 6 runs (69 atoms, 1 k-point): from 2.6 min (3 steps) to 35 min (spin-polarised, 13 steps) on 4 vCPUs (Intel Xeon), summing to 82 min.", "Its runs, timed or not, include those on the perfect crystal, and any on an element, but not those behind its hull of competing phases."]}}